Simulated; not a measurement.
{"formula": "Y2MgHfN", "space_group": "P4/mmm", "property": "Bader charges", "method": {"name": "r²SCAN, with Bader's analysis of the density", "program": "our DFT code", "known_error": "In our tests on over 100 crystals, our DFT code's and VASP's mean charges of an element differed by 0.01 e in the median, and by about 0.3 e at most, in perchlorates, where our DFT code's match a calculation with all the electrons."}, "notes": ["A Bader charge is not an oxidation state: in a salt it's usually smaller, and in an alloy it also counts how the atoms share the space.", "Our own script averages the atoms' charges, and gives any maximum of the density on a bond between two like atoms of a non-metal or metalloid to those atoms.", "Electrons between the atoms, as in an electride, count as an atom's unless the density has a maximum there.", "The values leave out spin–orbit coupling."], "structure": {"cell": {"a": 4.922, "c": 4.39}, "sites": [["Y", "2e", 0, 0.5, 0.5], ["Mg", "1a", 0, 0, 0], ["Hf", "1c", 0.5, 0.5, 0], ["N", "1d", 0.5, 0.5, 0.5]], "relaxed_in": "r²SCAN", "starting_structure": "a calculated one from the Alexandria database"}, "values": {"mean_charges_e": {"Y": 1.26, "Mg": 0.35, "Hf": -0.79, "N": -2.09}, "mean_basin_volumes_Å3": {"Y": 19.0, "Mg": 17.0, "Hf": 36.4, "N": 15.0}}, "ground_state": {"method": "r²SCAN", "program": "our DFT code", "energy_above_hull_meV_per_atom": 105, "magnetic_order": "none"}, "run_times": {"this_property": ["Our DFT code, r²SCAN single point with Bader charges (5 atoms, 784 k-points): 23 s on 4 vCPUs (Intel Xeon)."]}}